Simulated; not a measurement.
{"formula": "TaF5", "space_group": "C2/c", "property": "relaxed structure and formation energy", "method": {"name": "r²SCAN+rVV10", "program": "dft", "known_error": "On crystals of molecules or chains in our tests, it missed measured formation enthalpies by 0.07 eV per atom and volumes by 3% on average; but in 131 F-rich crystals, r²SCAN+rVV10, mostly without a U, made every volume smaller than the measured one, by 6% on average. Its competing phases and elements may have used any of our builds. Put on one zero, their energies agreed within 0.13 meV per atom in nine of ten, but about one magnetic run in fifty ended in another state."}, "notes": ["The values with spin–orbit coupling rest on a further run, with no atom moved. All the others leave it out.", "The hull is built from a list of measured and predicted phases of these elements, in the same method. Most of those were relaxed by a learned potential and then loosely by DFT, which in a few left the potential's cell as it was.", "In our tests the cohesive energies of 22 transition metals missed by 0.4 eV per atom on average, and a compound carries its elements' errors in proportion.", "A label such as F1 counts that element's sites, in the structure's order.", "The formation energy is relative to bcc Ta and F₂ molecules.", "The gap of a halide in r²SCAN+rVV10 is typically 25 to 35% too narrow, by our tests.", "With spin–orbit coupling a gap in r²SCAN+rVV10 is usually too narrow, so it needn't be nearer the real one than the gap without."], "caution": "Some of these results are doubtful; see the notes after them.", "structure": {"cell": {"a": 9.442, "b": 4.904, "c": 7.615, "beta": 114.48}, "sites": [["Ta", "4a", 0, 0, 0], ["F", "4e", 0, 0.1404, 0.25], ["F", "8f", 0.0932, 0.3172, 0.962], ["F", "8f", 0.1956, 0.1541, 0.6389]], "relaxed_in": "r²SCAN+rVV10", "before_relaxation": {"source": "a calculated one from the Materials Project", "space_group": "C2/c", "cell": {"a": 9.126, "b": 6.346, "c": 7.984, "beta": 116.06}, "sites": [["Ta", "4a", 0, 0, 0], ["F", "4e", 0, 0.0717, 0.25], ["F", "8f", 0.0129, 0.2872, 0.9484], ["F", "8f", 0.2299, 0.0178, 0.6181]]}}, "values": {"formation_energy_eV_per_atom": -3.41, "energy_above_hull_meV_per_atom": 78, "cohesive_energy_eV_per_atom": 5.54, "band_gap_eV": 5.8, "gap_is_direct": false, "least_direct_gap_eV": 5.84, "density_g_per_cm3": 5.71, "volume_Å3_per_atom": 13.37, "magnetic_order": "none", "formation_energy_with_spin_orbit_eV_per_atom": -3.407, "band_gap_with_spin_orbit_eV": 5.69, "least_direct_gap_with_spin_orbit_eV": 5.69, "dimensions_of_bonding": 1, "is_polar": false, "nearest_neighbours_Å": {"Ta–F": 1.87}, "neighbours": {"Ta": "6 F (4 at 1.87 and 2 at 2.02 Å) [TaF₆ octahedron]", "F1": "2 Ta at 2.02 Å (140° apart)", "F2": "1 Ta at 1.87 Å", "F3": "1 Ta at 1.87 Å"}, "shortest_distances_of_other_pairs_Å": {"Ta–Ta": 3.81}, "lowest_mixture_of_other_formulas": [{"formula": "TaF4", "space_group": "P2_1/c", "share_of_atoms": 0.833, "formation_energy_eV_per_atom": -3.222, "structure_is_by_analogy": true}, {"formula": "F2", "space_group": "Cmce", "share_of_atoms": 0.167, "formation_energy_eV_per_atom": -0.092, "structure_is_from": "the Materials Project"}], "energy_above_that_mixture_meV_per_atom": -710}, "measured": ["Measured on TaF5 (monoclinic, C2/m): density 5 g/cm³ (298 K).", "Measured on TaF5 (monoclinic, C2/m): density 5.19 g/cm³ (single crystal).", "Measured on TaF5 (monoclinic, C2/m): formation enthalpy -3.2877 eV/atom (298 K).", "Measured on TaF5 (C2/m): formation enthalpy -1904 kJ/mol (298 K, fluorine bomb calorimetry).", "Measured on TaF5 (C2/m): formation enthalpy -3.285 eV/atom (298 K).", "Measured on TaF5 (C2/m): volume 14.23 Å³/atom (diffraction)."], "notes_on_the_results": {"notes": ["DFT reaches this structure both by itself and after a learned potential has taken the relaxation's first steps. No distortion of lower symmetry was looked for, except any that an order of spins or orbitals brings, so the crystal may be unstable against one.", "The crystal's relaxation moved far from the starting structure.", "Through its 6 F, Ta shares corners with 2 Ta (Ta–F–Ta 140°).", "The strongest bonds, judged by their lengths, form chains, and the shortest contact between those is F–F at 2.74 Å.", "The crystal lies 78 meV per atom above another structure of this formula, a measured one (COD 1528377) in space group C2/m. That structure has a formation energy of −3.488 eV per atom and 13.2 Å³ per atom, and is listed with 24 atoms in its primitive cell. On its own mesh of k-points, that structure's gap is 6.3 eV in r²SCAN+rVV10.", "No moments survive from a start with parallel spins.", "The band gap is indirect, from the zone-boundary point k = (0.5, 0.5, 0) to the zone-boundary point k = (1, 0, 0). The least direct gap lies at a point near k = (1, 0.29, 0). Here k is in the reciprocal axes of the conventional cell."]}, "run_times": {"relaxation_and_ground_state": ["The learned potential PET-MAD, first guess at the structure, which DFT may not use (12 atoms): 17 s on 4 vCPUs (AMD EPYC).", "r²SCAN+rVV10 single point, 3 runs (12 atoms): from 6 s (48 k-points) to 16 s (60 k-points, spin-polarised) on 4 vCPUs (Intel Xeon), summing to 37 s.", "r²SCAN+rVV10 relaxation, 3 runs (12 atoms): from 7 s (48 k-points, 6 steps) to 15 s (240 k-points, 2 steps) on 16 vCPUs (Intel Xeon), summing to 30 s.", "r²SCAN+rVV10 relaxation (12 atoms, 32 k-points, 9 steps): 13 s on 4 vCPUs (AMD EPYC).", "r²SCAN+rVV10 single point with band energies (12 atoms, 60 k-points, bands at 134 k-points): 7 s on 16 vCPUs (Intel Xeon).", "r²SCAN+rVV10 single point with band energies (12 atoms, 60 k-points, bands at 52 k-points): 15 s on 4 vCPUs (Intel Xeon).", "r²SCAN+rVV10+SOC single point with band energies, 2 runs (12 atoms, 48 k-points): 3 s (bands at 13 k-points) and 7 s (with a search for the band edges over many further k-points) on 16 vCPUs.", "Together these used 18 vCPU-minutes."]}}